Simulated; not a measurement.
{"formula": "LaAl3Ge3", "space_group": "R-3", "property": "Bader charges", "method": {"name": "r²SCAN, with Bader's analysis of the density", "program": "our DFT code", "known_error": "In our tests on over 100 crystals, our DFT code's and VASP's mean charges of an element differed by 0.01 e in the median, and by about 0.3 e at most, in perchlorates, where our DFT code's match a calculation with all the electrons."}, "notes": ["A Bader charge is not an oxidation state: in a salt it's usually smaller, and in an alloy it also counts how the atoms share the space.", "Our own script averages the atoms' charges, and gives any maximum of the density on a bond between two like atoms of a non-metal or metalloid to those atoms.", "Electrons between the atoms, as in an electride, count as an atom's unless the density has a maximum there."], "caution": "The crystal's structure or ground state is in some doubt; see the notes after the results.", "structure": {"cell": {"a": 7.246, "c": 21.744}, "sites": [["La", "6c", 0, 0, 0.1661], ["Al", "18f", 0.0015, 0.3347, 0.6245], ["Ge", "18f", -0.0007, 0.6706, 0.5876]], "relaxed_in": "r²SCAN", "starting_structure": "a calculated one from the Alexandria database"}, "values": {"mean_charges_e": {"La": 1.57, "Al": 1.72, "Ge": -2.24}, "mean_basin_volumes_Å3": {"La": 23.2, "Al": 9.6, "Ge": 37.5}}, "ground_state": {"method": "r²SCAN", "program": "our DFT code", "energy_above_hull_meV_per_atom": 9, "magnetic_order": "none"}, "notes_on_the_results": {"notes": ["The remaining notes are on the crystal's structure and ground state.", "The ground state's bands, in r²SCAN, touch or overlap only slightly, and that functional can close a real gap."]}, "run_times": {"this_property": ["Our DFT code, r²SCAN single point with Bader charges (14 atoms, 320 k-points): 15 s on 16 vCPUs (AMD EPYC)."]}}